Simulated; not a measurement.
{"formula": "Ba2IrPtGe", "space_group": "P4/nmm", "property": "relaxed structure and formation energy", "method": {"name": "r²SCAN", "program": "our DFT code", "known_error": "On alloys and other crystals with few anions or none in our tests, it missed measured formation enthalpies by 0.05 eV per atom and volumes by 1.5% on average. Its competing phases and elements may have used any of our builds. Put on one zero, their energies agreed within 0.13 meV per atom in nine of ten, but about one magnetic run in fifty ended in another state."}, "notes": ["A learned potential took the relaxation's first steps, and DFT finished it. No distortion of lower symmetry was looked for, except any that an order of spins or orbitals brings, so the crystal may be unstable against one.", "The values with spin–orbit coupling rest on a further run, with no atom moved. All the others leave it out. In our tests on six compounds, our DFT code and VASP differed by 0.01 eV per atom on average in the coupling's effect on the formation energy.", "The hull is built from a list of measured and predicted phases of these elements, in the same method. Most of those were relaxed by a learned potential and then loosely by DFT, which in a few left the potential's cell as it was.", "In our tests the cohesive energies of 22 transition metals missed by 0.4 eV per atom on average, and a compound carries its elements' errors in proportion.", "The states at the Fermi level are averaged over about 0.1 eV.", "A label such as Ba1 counts that element's sites, in the structure's order.", "The formation energy is relative to bcc Ba, fcc Ir, fcc Pt and diamond Ge.", "Our list of phases has no other structure of this formula, so none was compared."], "values": {"formation_energy_eV_per_atom": -0.733, "energy_above_hull_meV_per_atom": 28, "cohesive_energy_eV_per_atom": 4.88, "band_gap_eV": 0.0, "states_at_fermi_level_per_eV_per_atom": 0.29, "unenhanced_sommerfeld_coefficient_mJ_per_K2_per_mol_of_atoms": 0.68, "density_g_per_cm3": 8.49, "volume_Å3_per_atom": 28.74, "magnetic_order": "none", "formation_energy_with_spin_orbit_eV_per_atom": -0.688, "band_gap_with_spin_orbit_eV": 0.0, "states_at_fermi_level_with_spin_orbit_per_eV_per_atom": 0.3, "dimensions_of_bonding": 3, "is_polar": false, "nearest_neighbours_Å": {"Ir–Ge": 2.5, "Ba–Pt": 3.08}, "neighbours": {"Ba1": "1 Pt at 3.11 Å and 4 Ge at 3.40 Å [1 more Ge at 3.98 Å]", "Ba2": "5 Pt (4 at 3.08 and 1 at 3.26 Å) [square pyramid]", "Ir": "4 Ge at 2.50 Å and 4 Ir at 3.07 Å", "Pt": "6 Ba (4 at 3.08, 1 at 3.11 and 1 at 3.26 Å) [octahedron, angles 84 to 96°]", "Ge": "4 Ir at 2.50 Å and 4 Ba at 3.40 Å [1 more Ba at 3.98 Å]"}, "shortest_distances_of_other_pairs_Å": {"Ba–Ir": 3.49, "Ge–Ge": 3.96}, "lowest_mixture_of_other_formulas": [{"formula": "BaIrGe", "space_group": "P4/nmm", "share_of_atoms": 0.6, "formation_energy_eV_per_atom": -0.674, "structure_is_from": "OQMD"}, {"formula": "BaPt", "space_group": "P6_3/mmc", "share_of_atoms": 0.4, "formation_energy_eV_per_atom": -0.893, "structure_is_from": "the Materials Project"}], "energy_above_that_mixture_meV_per_atom": 28}, "structure": {"origin_choice": 2, "cell": {"a": 4.336, "c": 15.285}, "sites": [["Ba", "2c", 0.25, 0.25, 0.1786], ["Ba", "2c", 0.25, 0.25, 0.5957], ["Ir", "2a", 0.75, 0.25, 0], ["Pt", "2c", 0.25, 0.25, 0.3823], ["Ge", "2c", 0.25, 0.25, 0.9181]], "relaxed_in": "r²SCAN", "before_relaxation": {"source": "a calculated one from the Alexandria database", "space_group": "P4/nmm", "origin_choice": 2, "cell": {"a": 4.385, "c": 15.42}, "sites": [["Ba", "2c", 0.25, 0.25, 0.1775], ["Ba", "2c", 0.25, 0.25, 0.5949], ["Ir", "2a", 0.75, 0.25, 0], ["Pt", "2c", 0.25, 0.25, 0.381], ["Ge", "2c", 0.25, 0.25, 0.9179]]}}, "notes_on_the_results": {"notes": ["No lower state came from starting with parallel spins.", "Its electrons could fill whole bands, but these overlap the next by at least 1.31 eV."]}, "run_times": {"relaxation_and_ground_state": ["The learned potential PET-MAD, first guess at the structure, which DFT may not use (10 atoms): 11 s on 4 vCPUs (AMD EPYC).", "Our DFT code, r²SCAN single point, 5 runs (10 atoms): from 11 s (128 k-points, light settings) to 20 s (324 k-points) on 4 vCPUs (AMD EPYC), summing to 81 s.", "Our DFT code, r²SCAN relaxation (10 atoms, 144 k-points, 5 steps): 12 s on 16 vCPUs (AMD EPYC).", "Our DFT code, r²SCAN single point with band energies (10 atoms, 243 k-points, bands at 102 k-points): 17 s on 16 vCPUs (Intel Xeon).", "Our DFT code, r²SCAN single point with density of states (10 atoms, 98 k-points, 784-point k-mesh for the density of states): 13 s on 16 vCPUs (AMD EPYC).", "Our DFT code, r²SCAN+SOC single point with density of states (10 atoms, 98 k-points, 784-point k-mesh for the density of states): 37 s on 16 vCPUs (AMD EPYC).", "Together these used 27 vCPU-minutes."]}}